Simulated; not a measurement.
{"formula": "RhAuAl2", "space_group": "Amm2", "property": "Mössbauer parameters", "of": {"nucleus": "197Au"}, "method": {"name": "r²SCAN", "program": "dft", "known_error": "Those of linear gold(I) were 11 to 38% too small, and those of square-planar gold(III) up to 1.9 mm/s off, most of all where the measured one is near zero."}, "notes": ["Spin–orbit coupling is left out, which can move the gradients at and beside Au. In our tests it moved some heavy elements' by next to nothing, and Bi's in Bi₂Se₃ by over half.", "The line was fitted to shifts from −1.47 to +2.45 mm/s, so one outside that range may be further off."], "values": {"sites": {"Au": {"isomer_shift_mm_per_s": null, "quadrupole_splitting_mm_per_s": 1.49, "Vzz_1e21_V_per_m2": 12.8, "asymmetry": 0.78, "Vzz_axis": "along b"}}}, "structure": {"cell": {"a": 2.907, "b": 3.048, "c": 13.826}, "sites": [["Rh", "2a", 0, 0, 0], ["Au", "2a", 0, 0, 0.2277], ["Al", "2b", 0.5, 0, 0.3899], ["Al", "2b", 0.5, 0, 0.6059]], "relaxed_in": "r²SCAN", "starting_structure": "a calculated one from the Alexandria database"}, "ground_state": {"method": "r²SCAN", "program": "dft", "energy_above_hull_meV_per_atom": 84, "magnetic_order": "none"}, "notes_on_the_results": {"notes": ["The parameters are for atoms at rest. Velocities are for the γ ray of 77.3 keV. The splitting has the sign of eQVzz, for the ground level's tabulated quadrupole moment Q of +547 mb (Stone, IAEA, INDC(NDS)-0833, 2021).", "At Au the isomer shift comes out as +3.85 mm/s.", "By Löwdin's projections in the DFT code, Au's d orbitals hold 9.60 electrons, and dxy + dx²−y² − (dxz + dyz)/2 − dz² is −0.05, with z along the axis of Vzz. These counts move charge from anions to cations, so they compare only between sites with like neighbours, and to about 0.03 electron. A positive imbalance makes Vzz more positive, but uneven p orbitals, which aren't counted, often outweigh it.", "The isomer shift is against a source in Pt, from the density at the nucleus by a straight line that is fitted to the measured shifts of 12 sites. It misses those by nearly a fifth of their range, so the shift isn't given as a value."]}, "run_times": {"this_property": ["r²SCAN single point with electric field gradients (4 atoms, 16,704 k-points): 3.7 min on 4 vCPUs (Intel Xeon).", "r²SCAN single point with electric field gradients on a coarser k-mesh as a check (4 atoms, 6,400 k-points): 53 s on 4 vCPUs (Intel Xeon).", "r²SCAN single point (4 atoms, 3,648 k-points): 39 s on 4 vCPUs (Intel Xeon).", "Together these used 21 vCPU-minutes."]}}